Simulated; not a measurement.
{"formula": "CaAu2Ge2", "space_group": "I4/mmm", "property": "Seebeck coefficient against doping and temperature", "of": {"carriers": "holes"}, "method": {"name": "Boltzmann equation at a constant relaxation time, on HSE06's bands with spin–orbit coupling, as our own script fitted them to its levels and r²SCAN's", "program": "The DFT code and BoltzTraP2 26.3.1", "known_error": "In our tests on five undoped semimetals at 300 K, it had the wrong sign in two, and missed the measured coefficients by 8 to 79 μV/K, while it gave another, Fe₂VAl, a false gap of about 1 eV. In later tests with the DFT code on ScAs and WSi₂, whose bands overlap by over 1 eV, it had the right signs, and missed their small coefficients by up to 7 μV/K. Our only test on a doped crystal whose bands overlap by over 0.1 eV in r²SCAN was Cu₃SbSe₄, which is really a semiconductor, and there it missed measured coefficients by up to 370 μV/K."}, "notes": ["Each mass is that of one parabolic band with as many holes and the same conductivity or Seebeck coefficient. Those are of the holes alone, and count the undoped crystal's own among them. The Seebeck mass is null where no such band was found.", "The values without an axis are for grains of all orientations side by side.", "While one sign of carrier conducts, the coefficient depends on how the relaxation time changes with energy, and not on its length. The second set of values has scattering in proportion to the density of states, which in doped crystals missed measurements by more, nearly always falling short, and sometimes had the wrong sign. Among undoped semimetals it had the measured sign in CoSi, NbP, NbAs, TaAs and ScAs, but on r²SCAN's bands not in Fe₂VAl.", "Doping only moves the Fermi level in the static crystal's bands, which is crude at 10²¹ per cm³. Phonon drag and polarons are left out, and whether the crystal can be so doped or so heated isn't calculated."], "caution": "Some of these results are doubtful; see the notes after them.", "values": {"seebeck_coefficient_microvolt_per_K": null}, "structure": {"cell": {"a": 4.456, "c": 10.295}, "sites": [["Ca", "2a", 0, 0, 0], ["Au", "4d", 0, 0.5, 0.25], ["Ge", "4e", 0, 0, 0.3818]], "relaxed_in": "r²SCAN", "starting_structure": "a measured one from the Crystallography Open Database"}, "ground_state": {"method": "r²SCAN", "program": "dft", "energy_above_hull_meV_per_atom": 40, "magnetic_order": "none"}, "notes_on_the_results": {"notes": ["Those differ slightly, which adds to the error of any difference between the runs, and can by itself fail a check.", "The fit to HSE06's levels misses by more than our check allows. The interpolation misses further points by about 23 meV, which is more than our check allows. So the figures are only a guide, and aren't counted as this crystal's values.", "The bands are r²SCAN's, corrected by a fit to HSE06's own levels at 69 k-points. Near the edges the fit misses a point that is left out of it by about 31 meV, on average.", "The bands have an overlap of 3.60 eV, against an overlap of 3.17 eV in r²SCAN with spin–orbit coupling. A narrow gap or an overlap can change much with the method, and these results with it.", "Within 0.3 eV of their top, the valence bands have maxima at a point near k = (0.15, 0.14, 0.78) (8 valleys). Here k is in the reciprocal axes of the conventional cell. Valleys with a barrier of under 15 meV between them count as one.", "BoltzTraP2 interpolated the bands from 803 k-points that symmetry leaves distinct, and misses further points in and around the overlap by about 23 meV.", "If the real crystal has a gap, even HSE06 may leave it too narrow or closed, since the structure was relaxed without one, which can move the bonds that set it.", "The undoped crystal's own electrons and holes change the coefficient by 10 μV/K or more up to 10²¹ per cm³ at 300 K, up to 10²¹ at 600 K and up to 10²¹ at 900 K, and the second set's often at heavier doping and lower temperature too. Those values hang on the overlap, and on giving electrons and holes the same relaxation time.", "The undoped values hang on the overlap, and the coefficient above all on the assumption that electrons and holes have the same relaxation time.", "The highest power factor is sought among the dopings of 10¹⁷ to 10²¹ per cm³ that give the coefficient the carriers' own sign, and leave the Fermi level within 0.5 eV of the overlap. At 900 K it is still rising at one of those limits. At 600 K there is no such doping. At 300 and 900 K its coefficient is under 100 μV/K in size, so the carriers' own conduction of heat would leave a poor thermoelectric."]}, "run_times": {"this_property": ["r²SCAN+SOC single point with band energies, 8 runs (5 atoms, 512 k-points): from 11 s (bands at 12 k-points) to 21 s (bands at 131 k-points) on 16 vCPUs (AMD EPYC), summing to 2.2 min.", "r²SCAN+SOC single point with band energies (5 atoms, 512 k-points, bands at 4 k-points): 22 s on 4 vCPUs (AMD EPYC).", "Gaussian-process model of a hybrid's correction to the bands, 5 runs: 1 s each on 4 vCPUs, summing to 5 s.", "HSE06+SOC single point with band energies (5 atoms, 75 k-points, bands at 18 k-points, light settings): 4.8 min on 16 vCPUs (AMD EPYC).", "r²SCAN+SOC single point with band energies, 2 runs (5 atoms, 512 k-points): 11 s (bands at 54 k-points) and 12 s (bands at 52 k-points) on 16 vCPUs (AMD EPYC).", "HSE06+SOC single point with band energies, 3 runs (5 atoms, 75 k-points, bands at 13 k-points, light settings): 39 to 44 s each on 16 vCPUs (AMD EPYC), summing to 2.1 min.", "BoltzTraP2, band interpolation and Boltzmann transport (5 atoms, 9 bands, 803 irreducible k-points): 32 s on 4 vCPUs (Intel Xeon).", "BoltzTraP2, band interpolation and search for valleys (5 atoms, 9 bands, 803 irreducible k-points): 27 s on 4 vCPUs (Intel Xeon).", "Together these used 2.6 vCPU-hours."]}}